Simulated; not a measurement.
{"formula": "MoO3", "space_group": "P2_1/m", "property": "Seebeck coefficient against doping and temperature", "of": {"carriers": "holes"}, "method": {"name": "Boltzmann equation at a constant relaxation time, on r²SCAN's bands with spin–orbit coupling and without rVV10", "program": "The DFT code and BoltzTraP2 26.3.1"}, "notes": ["BoltzTraP2 interpolated the bands from 454 k-points that symmetry leaves distinct, and misses further points near the edges by about 1 meV.", "Each mass is that of one parabolic band with as many holes and the same conductivity or Seebeck coefficient.", "While one sign of carrier conducts, the coefficient depends on how the relaxation time changes with energy, and not on its length. The second set of values has scattering in proportion to the density of states, which in doped crystals missed measurements by more, nearly always falling short, and sometimes had the wrong sign.", "Doping only moves the Fermi level in the static crystal's bands, which is crude at 10²¹ per cm³. Phonon drag and polarons are left out, and whether the crystal can be so doped or so heated isn't calculated.", "The remaining notes are on the crystal's structure and ground state.", "The gap in r²SCAN+rVV10 is typically 20 to 30% too narrow, by our tests."], "caution": "Some of these results are doubtful; see the notes after them.", "structure": {"cell": {"a": 3.906, "b": 3.677, "c": 7.076, "beta": 103.56}, "sites": [["Mo", "2e", 0.1672, 0.25, 0.2102], ["O", "2e", 0.2275, 0.25, 0.4517], ["O", "2e", 0.5961, 0.25, 0.1778], ["O", "2e", 0.9438, 0.25, 0.8674]], "relaxed_in": "r²SCAN+rVV10", "starting_structure": "a calculated one from the Materials Project"}, "values": {"net_doping_per_cm3": [1e+18, 1e+19, 1e+20, 1e+21], "seebeck_coefficient_microvolt_per_K": {"300 K": [684, 485, 287, 97], "600 K": [746, 548, 349, 155], "900 K": [788, 590, 392, 198]}, "seebeck_coefficient_with_scattering_by_density_of_states_microvolt_per_K": {"300 K": [672, 474, 277, 91], "600 K": [730, 531, 333, 134], "900 K": [758, 560, 361, 161]}, "seebeck_coefficient_by_axis_microvolt_per_K": {"best conducting": {"300 K": [684, 486, 288, 99], "600 K": [750, 551, 353, 160], "900 K": [795, 596, 398, 205]}, "second": {"300 K": [683, 485, 286, 94], "600 K": [737, 539, 340, 142], "900 K": [769, 571, 372, 174]}, "third": {"300 K": [642, 444, 249, 102], "600 K": [834, 637, 444, 299], "900 K": [946, 749, 551, 358]}}, "conductivity_over_relaxation_time_1e18_per_ohm_m_s": {"300 K": [0.016, 0.16, 1.6, 15], "600 K": [0.015, 0.15, 1.5, 15], "900 K": [0.014, 0.14, 1.4, 13]}, "conductivity_over_relaxation_time_by_axis_1e18_per_ohm_m_s": {"best conducting": {"300 K": [0.031, 0.31, 3.1, 30], "600 K": [0.03, 0.3, 3.0, 29], "900 K": [0.028, 0.28, 2.8, 28]}, "second": {"300 K": [0.016, 0.16, 1.6, 16], "600 K": [0.015, 0.15, 1.5, 14], "900 K": [0.013, 0.13, 1.3, 12]}, "third": {"300 K": [0.00027, 0.0027, 0.025, 0.18], "600 K": [0.00027, 0.0027, 0.027, 0.31], "900 K": [0.00047, 0.0048, 0.048, 0.58]}}, "fermi_level_below_the_valence_band_top_eV": {"300 K": [-0.15, -0.09, -0.03, 0.07], "600 K": [-0.34, -0.22, -0.1, 0.05], "900 K": [-0.55, -0.37, -0.19, 0.01]}, "conductivity_mass_in_electron_masses": {"300 K": [1.8, 1.8, 1.8, 1.8], "600 K": [1.9, 1.9, 1.9, 1.9], "900 K": [2.0, 2.0, 2.0, 2.1]}, "seebeck_mass_in_electron_masses": {"300 K": [4.4, 4.4, 4.3, 3.5], "600 K": [3.5, 3.5, 3.5, 3.2], "900 K": [3.3, 3.3, 3.3, 3.1]}, "highest_power_factor_over_relaxation_time_1e10_W_per_m_K2_s": {"300 K": 18, "600 K": 35, "900 K": 53}, "doping_at_that_power_factor_per_cm3": {"300 K": 4e+20, "600 K": 9e+20, "900 K": 1e+21}, "seebeck_coefficient_at_that_power_factor_microvolt_per_K": {"300 K": 167, "600 K": 167, "900 K": 198}, "gap_of_these_bands_eV": 2.33}, "ground_state": {"method": "r²SCAN+rVV10", "program": "dft", "energy_above_hull_meV_per_atom": 24, "magnetic_order": "none"}, "notes_on_the_results": {"notes": ["The bands have a gap of 2.33 eV, against a gap of 2.33 eV without spin–orbit coupling.", "Within 0.3 eV of their top, the valence bands have maxima at the zone-boundary point k = (0.5, 0.5, 0) (one valley, shared by 2 bands). Here k is in the reciprocal axes of the conventional cell. Valleys with a barrier of under 15 meV between them count as one.", "The values without an axis are for grains of all orientations side by side. In so low a symmetry the axes are the conductivity's principal ones, which are found anew at each doping and temperature. It can conduct under 5% as well along the third as it does at best, so the coefficient there is of little use.", "The highest power factor is sought among the dopings of 10¹⁷ to 10²¹ per cm³ that give the coefficient the carriers' own sign, and leave the Fermi level within 0.5 eV of the gap. At 900 K it is still rising at one of those limits.", "The remaining notes are on the crystal's structure and ground state.", "The crystal lies 24 meV per atom above another structure of this formula, in space group P2_1/c."], "on_the_method": {"known_error": "In our only tests with gaps over 1 eV in r²SCAN, on three oxides and TiCoSb, whose gaps reach 2.2 eV, it fell short of all 14 measured coefficients, typically by a third."}}, "run_times": {"this_property": ["r²SCAN single point, 2 runs (8 atoms): 6 s (90 k-points) and 10 s (384 k-points) on 4 vCPUs (AMD EPYC).", "r²SCAN single point with band energies, 3 runs (8 atoms, 90 k-points): from 7 s (bands at 32 k-points) to 9 s (bands at 180 k-points) on 4 vCPUs (AMD EPYC), summing to 23 s.", "r²SCAN+SOC single point with band energies, 3 runs (8 atoms, 90 k-points): from 9 s (bands at 118 k-points) to 14 s (bands at 259 k-points) on 16 vCPUs (AMD EPYC), summing to 34 s.", "BoltzTraP2, band interpolation and Boltzmann transport (8 atoms, 8 bands, 454 irreducible k-points): 9 s on 4 vCPUs (AMD EPYC).", "BoltzTraP2, band interpolation and search for valleys (8 atoms, 8 bands, 454 irreducible k-points): 6 s on 4 vCPUs (AMD EPYC).", "Together these used 13 vCPU-minutes."]}}